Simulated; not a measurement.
{"step": "SiH2N(C(CH3)(NCH(CH3)2))(CH(CH3)2)* → SiHN(C(CH3)(NCH(CH3)2))(CH(CH3)2)* + H*", "face": "CoSi₂(110)", "about": "Part of a network of reactions for the thermal atomic layer deposition of CoSi2 on itself. The slab was cut from the crystal at rev-vdW-DF2's lattice (a = 5.349 Å), and is 7.6 Å thick, with its lowest 60% of atoms held and Co and Si outermost. In rev-vdW-DF2 its surface energy is 16% above that of the lowest face that was tried, (111), at chemical potentials midway between those of the film's equilibria with its two neighbouring solids. In rev-vdW-DF2's tests of this slab with Cl, CO and an adatom, a finer k-mesh than the energies' moved an energy of adsorption by up to 0.03 eV (1.8%), a wider cell (where the site was the same) by 0.02 eV (1.3%), and more held layers by 0.03 eV (1.8%), where the percentages are of those energies' mean size.", "method": "Plane-wave PAW DFT in our DFT code. rev-vdW-DF2 made the structures and vibrations, from starts that learned potentials proposed, and r²SCAN+rVV10, optB88-vdW and RPBE are single points on those structures. optB88-vdW is close kin to rev-vdW-DF2, so their agreement shows little, and RPBE has no dispersion, so it binds large fragments too weakly. A star marks what is adsorbed. Each fragment is alone in its cell on a clean face, where a film that grows is crowded and rough. Energies are electronic, with no zero-point energy unless they say so. The slab is Co40Si80, with its lowest 72 atoms held, in a cell of 1.62 nm² by 27.5 Å, with a dipole correction. Its k-mesh is 2×2 shifted for structures and 2×2 shifted for energies, which are extrapolated from a Gaussian smearing of 0.2 eV. Each energy had a search for lower electronic states. rev-vdW-DF2's also tested for a magnet, and the other methods have spin only where it found one. Wavenumbers are with the slab held still, so by the reduced mass the stretch of a bond to one of its atoms is too low, by up to about half where that atom is much the lighter. Reactants and products are each at their lowest found, and apart, from runs that aren't among those timed here. Atoms count as bonded within 1.22 times the sum of their covalent radii plus 0.1 Å, and hollows of different stacking aren't told apart.", "search": "The learned potential PET-MAD began 18 scans and 40 guesses with the bonds half made, and refined the lowest, which it also tried at 24 other places. Another learned potential climbed from 32 copies of the lowest tops. DFT tried 3 of the lowest paths, and a lower one may exist. Moves between sites and conformers are taken to be faster than the step. One calculator jumped between all these structures, which is the likely cause of any warning on its trajectory's energy.", "known_errors": ["Against 15 barriers of small molecules on Ru, Rh, Ir and NiAl, derived from measurements (three are those of functionals that match molecular beams, one of them RPBE), the mean absolute error was 0.41 eV (46% of the mean size) in rev-vdW-DF2, 0.50 (55%) in r²SCAN+rVV10, 0.35 (39%) in optB88-vdW and 0.16 (18%) in RPBE. On average rev-vdW-DF2 put the 7 from the gas 0.56 eV (77%) too low, the 5 splittings on the surface 0.29 eV (31%) too low and the 3 recombinations 0.28 eV (22%) too high. In rev-vdW-DF2, 29 differences between them of over 0.2 eV (0.87 on average) were 58% off, and 86% had the right sign. So rev-vdW-DF2 missed our pass mark (0.2 eV and 25%, with differences under 50% off and 85% right in sign). RPBE met it. Trends between faces are barely tested. No measured case had a halogen, a precursor or a large ligand, or was on Mo or a silicide.", "A random 162 steps were searched again on PET-MAD alone, about three times as hard and from another seed. In rev-vdW-DF2 its top was over 0.1 eV lower (about 14% of a typical barrier) in 24, and that much higher in 11. Only 10 of the lower ones were converged saddles that lead to the products, and those were at most 0.5 eV lower.", "As a test of the program alone, VASP made r²SCAN+rVV10 single points on the same structures for 1099 steps of smaller fragments without spin. Its barriers differed from our DFT code's by a mean 0.004 eV (0.6% of their mean size), and by at most 0.03."], "outcome": "The top is a saddle that was converged on DFT's forces, with a negative curvature along its mode. DFT relaxations from its two sides gave the structures before and after it. Those could stop at 0.05 eV/Å, so either may be a shelf and no true minimum.", "top_above_the_reactants_eV": {"rev-vdW-DF2": 0.28, "r²SCAN+rVV10": 0.26, "optB88-vdW": 0.31, "RPBE": 0.15, "range": "0.16 eV, 64% of their mean size (0.05 eV without RPBE)"}, "reaction_energy_eV": {"rev-vdW-DF2": 0.03, "r²SCAN+rVV10": -0.09, "optB88-vdW": 0.05, "RPBE": 0.06, "range": "0.15 eV, of values near zero (0.14 eV without RPBE)", "signs": "differ"}, "rates": {"about": "By transition-state theory, at kT/h over the highest in free energy of the top and the two sides, with no tunnelling, diffusion or count of equivalent paths. Where two fragments meet, a constant is per site, and is to be multiplied by both coverages. The adsorbate's atoms vibrate harmonically on a rigid slab, with imaginary modes and those under 50 cm⁻¹ raised to that, which understates the entropy of what is loosely bound.", "°C": [200, 300, 400], "forward": {"rev-vdW-DF2_zero_point_change_to_the_top_eV": -0.12, "rev-vdW-DF2_prefactor_over_the_top_at_300_°C_per_s": "2.3e+13", "log10_rate_constant_per_s": {"rev-vdW-DF2": [11.5, 11.9, 12.2], "r²SCAN+rVV10": [11.8, 12.1, 12.4], "optB88-vdW": [11.2, 11.7, 12.0], "RPBE": [13.0, 13.1, 13.1], "range": [1.8, 1.4, 1.1], "range_without_RPBE": [0.6, 0.4, 0.4]}}, "backward": {"rev-vdW-DF2_zero_point_change_to_the_top_eV": -0.02, "rev-vdW-DF2_prefactor_over_the_top_at_300_°C_per_s": "2.1e+13", "log10_rate_constant_per_s": {"rev-vdW-DF2": [10.8, 11.3, 11.6], "r²SCAN+rVV10": [9.8, 10.4, 10.9], "optB88-vdW": [10.7, 11.2, 11.6], "RPBE": [12.5, 12.7, 12.8], "range": [2.7, 2.3, 1.9], "range_without_RPBE": [1.0, 0.9, 0.7]}}}, "in_rev-vdW-DF2": {"apart": {"SiH2N(C(CH3)(NCH(CH3)2))(CH(CH3)2)*": "N to 1 Co and 1 Si; Si to 1 Co and 2 Si", "SiHN(C(CH3)(NCH(CH3)2))(CH(CH3)2)*": "C to 1 Si; N to 1 Si; Si to 1 Co and 1 Si", "H*": "H to 1 Co and 1 Si"}, "along_the_path": {"before": {"eV_against_the_top_on_the_structures_mesh": -0.09, "parting_Si18–H20_Å": 1.69, "bonded": "N to 1 Si; Si to 1 Co and 1 Si; H to 1 Co"}, "top": {"eV_against_the_top_on_the_structures_mesh": 0.0, "parting_Si18–H20_Å": 2.19, "bonded": "N to 1 Si; Si to 1 Co and 1 Si; H to 1 Co"}, "after": {"eV_against_the_top_on_the_structures_mesh": -0.06, "parting_Si18–H20_Å": 2.7, "bonded": "N to 1 Si; Si to 1 Co and 1 Si; H to 1 Co and 1 Si"}}, "at_the_top": {"bonds_to_the_slab_Å": {"N6–Si(s)": [1.87], "Si18–Co(s)": [2.19], "Si18–Si(s)": [2.31], "H20–Co(s)": [1.52]}, "own_bonds_Å": {"C1–C5": 1.51, "C5–N6": 1.37, "N6–C7": 1.5, "C7–C9": 1.53, "C7–C13": 1.53, "C5–N17": 1.34, "N17–Si18": 1.83, "Si18–H19": 1.49, "N17–C21": 1.51, "C21–C23": 1.53, "C21–C27": 1.53}, "bader_charge_e": -0.28, "bader_charges_e": {"C1": 0.01, "C5": 0.96, "N6": -1.35, "C7": 0.31, "C9": 0.02, "C13": 0.01, "N17": -1.39, "Si18": 1.47, "C21": 0.31, "C23": 0.01, "C27": 0.03}, "work_function_eV": {"clean": 5.1, "with_it": 3.8}, "d_band_centre_of_the_bonded_atoms_when_clean_eV": -1.15, "largest_move_of_a_slab_atom_Å": 0.21, "wavenumbers_cm-1": "454i 50 54 69 86 97 99 148 150 167 186 202 213 226 236 258 275 287 318 337 359 382 389 414 431 442 466 504 543 561 583 683 787 808 846 868 885 896 902 920 931 965 1009 1015 1083 1102 1110 1113 1146 1158 1224 1259 1284 1335 1341 1345 1352 1355 1363 1373 1398 1421 1425 1427 1430 1433 1442 1446 1449 1456 1461 1816 2136 2633 2931 2935 2941 2946 2953 2984 2994 2997 3002 3010 3013 3013 3022 3026 3030 3091", "structure_Å": "C1 0.00 0.00 3.42; H2 0.75 0.71 3.06; H3 0.39 -1.01 3.21; H4 -0.11 0.10 4.51; C5 -1.29 0.20 2.66; N6 -1.44 1.32 1.90; C7 -1.36 2.62 2.64; H8 -1.60 3.37 1.84; C9 -2.47 2.71 3.68; H10 -2.32 2.00 4.51; H11 -2.50 3.73 4.11; H12 -3.46 2.51 3.22; C13 -0.01 3.06 3.21; H14 -0.04 4.14 3.39; H15 0.81 2.87 2.50; H16 0.22 2.57 4.17; N17 -2.27 -0.71 2.76; Si18 -3.86 -0.54 1.86; H19 -4.83 -0.77 2.97; H20 -4.67 1.44 1.37; C21 -2.15 -1.80 3.79; H22 -1.09 -2.08 3.84; C23 -2.93 -3.07 3.44; H24 -2.73 -3.81 4.24; H25 -2.60 -3.51 2.49; H26 -4.01 -2.91 3.39; C27 -2.60 -1.25 5.15; H28 -2.44 -2.01 5.93; H29 -2.05 -0.34 5.43; H30 -3.68 -1.01 5.12; Si(s) -2.08 1.44 0.14; Co(s) -4.27 0.70 0.10; Si(s) -4.28 -1.81 -0.02"}}, "notes": ["Whatever has over nine atoms other than H is in a wider cell than the rest. Each energy is taken against its own cell's clean slab."], "run_times": ["a search for a fragment's poses with the learned potential PET-MAD (150 atoms): 1,708 s on 16 vCPUs (AMD EPYC).", "a search for a step's saddles with the learned potential PET-MAD (150 atoms): 3,313 s on 16 vCPUs (Intel Xeon).", "rev-vdW-DF2 search for a saddle and its ends in our DFT code, with the learned potential PET-MAD choosing the steps (150 atoms): 1,670 s on 16 vCPUs (AMD EPYC).", "rev-vdW-DF2 relaxation of a slab in our DFT code (120 atoms): 55 s on 16 vCPUs (AMD EPYC).", "rev-vdW-DF2 single point on a slab in our DFT code, with a search for lower electronic states, 3 runs (120 to 150 atoms): 70 to 412 s each on 16 vCPUs (AMD EPYC, Intel Xeon).", "r²SCAN+rVV10 single point on a slab in our DFT code, with a search for lower electronic states, 2 runs (120 to 150 atoms): 239 to 287 s each on 16 vCPUs (AMD EPYC).", "optB88-vdW single point on a slab in our DFT code, with a search for lower electronic states, 2 runs (120 to 150 atoms): 33 to 81 s each on 16 vCPUs (AMD EPYC, Intel Xeon).", "RPBE single point on a slab in our DFT code, with a search for lower electronic states, 2 runs (120 to 150 atoms): 49 to 50 s each on 16 vCPUs (AMD EPYC, Intel Xeon).", "searches for saddles and their ends with a learned potential, and not DFT (150 atoms): 37 s on one shared H100.", "rev-vdW-DF2 force constants of an adsorbate by finite differences in our DFT code, 5 runs (150 atoms): 942 to 1,945 s each on 16 vCPUs (AMD EPYC, Intel Xeon)."]}